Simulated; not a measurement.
{"formula": "CaAgAs", "space_group": "P4/nmm", "property": "band gap", "method": {"name": "HSE06, without phonons or spin–orbit coupling, but for the values that name the coupling", "program": "dft", "known_error": "In our tests on 80 compounds of Cu or Ag, HSE06 missed the measured gap by 0.35 eV on average, and was usually too narrow."}, "notes": ["The change that spin–orbit coupling makes to the gap is from HSE06 made self-consistent with it."], "structure": {"origin_choice": 2, "cell": {"a": 4.26, "c": 7.242}, "sites": [["Ca", "2c", 0.25, 0.25, 0.3286], ["Ag", "2a", 0.75, 0.25, 0], ["As", "2c", 0.25, 0.25, 0.7445]], "relaxed_in": "r²SCAN", "starting_structure": "a calculated one from the Alexandria database"}, "values": {"band_gap_eV": 0.35, "gap_type": "direct", "valence_top_at": "Γ", "conduction_bottom_at": "Γ", "least_direct_gap_eV": 0.35, "band_gap_with_spin_orbit_eV": 0.27, "least_direct_gap_with_spin_orbit_eV": 0.27}, "ground_state": {"method": "r²SCAN", "program": "dft", "energy_above_hull_meV_per_atom": 51, "band_gap_eV": 0.16, "magnetic_order": "none"}, "notes_on_the_results": {"notes": ["The remaining notes are on the crystal's structure and ground state.", "The crystal lies 51 meV per atom above another structure of this formula, a measured one (COD 7209305) in space group P-62m."]}, "run_times": {"this_property": ["HSE06 single point with band energies, 4 runs (6 atoms, 128 k-points): from 12 s (bands at 1 k-point) to 18 s (bands at 3 k-points) on 16 vCPUs (AMD EPYC), summing to 61 s.", "r²SCAN+SOC single point with band energies (6 atoms, 96 k-points, with a search for the band edges over many further k-points): 7 s on 16 vCPUs (AMD EPYC).", "HSE06+SOC single point (6 atoms, 128 k-points): 89 s on 16 vCPUs (AMD EPYC).", "HSE06+SOC single point with band energies, 3 runs (6 atoms, 128 k-points, bands at 3 k-points): 2.1 to 2.4 min each on 16 vCPUs (AMD EPYC), summing to 6.8 min.", "Together these used 2.5 vCPU-hours."]}}